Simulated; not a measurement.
{"formula": "EuCdSn", "space_group": "P6_3mc", "property": "electric field gradients and quadrupole couplings", "method": {"name": "r²SCAN", "program": "dft", "known_error": "In our tests on 74 crystals, none a known magnet or with a U, 83 quadrupole couplings lay typically 10% from the measured ones, but small ones can be far off, and in four salts with nearly degenerate d orbitals Fe's Mössbauer splittings were mostly 1.6 to 3 times too large."}, "notes": ["The gradients are for atoms at rest. Vzz is the tensor's principal value of largest size. A coupling is the size of eQVzz/h, for the isotope's tabulated quadrupole moment Q (Stone, IAEA, INDC(NDS)-0833, 2021).", "Spin–orbit coupling is left out, which can move the gradients at and beside Eu and Sn. In our tests it moved some heavy elements' by next to nothing, and Bi's in Bi₂Se₃ by over half.", "We haven't compared a gradient at Eu with measurement, so the known error doesn't cover it.", "The gradients are those of the magnetic state, whose order, uneven filling of the orbitals or slight distortion can give a site a gradient or an asymmetry that the structure's symmetry forbids. Where it makes a site's atoms differ, the largest is given. An NQR line leaves out the hyperfine field of that order, which would split it.", "The remaining notes are on the crystal's structure and ground state.", "r²SCAN puts Eu's filled 4f levels too high, which narrows the gap of a compound of divalent Eu or closes it, and its volume can be 5% too small.", "r²SCAN can choose the wrong magnetic order in a metal."], "caution": "Some of these results are doubtful; see the notes after them.", "structure": {"cell": {"a": 4.94, "c": 7.853}, "sites": [["Eu", "2a", 0, 0, 0], ["Cd", "2b", "1/3", "2/3", 0.2022], ["Sn", "2b", "1/3", "2/3", 0.7889]], "relaxed_in": "r²SCAN", "starting_structure": "a calculated one from the Materials Project"}, "values": {"sites": {"Eu": {"Vzz_1e21_V_per_m2": 0.01}, "Cd": {"Vzz_1e21_V_per_m2": 5.97, "asymmetry": 0.0}, "Sn": {"Vzz_1e21_V_per_m2": 1.41, "asymmetry": 0.0}}}, "ground_state": {"method": "r²SCAN", "program": "dft", "energy_above_hull_meV_per_atom": 0, "magnetic_order": "ferromagnetic"}, "notes_on_the_results": {"notes": ["At Cd and Sn, a coarser mesh of k-points may change the gradient by up to a quarter, or by 0.04 × 10²¹ V/m² where it is small.", "At Eu the asymmetry comes out as 0.00, with Vzz along c, and 151Eu's coupling and highest NQR line as 0.275 and 0.082 MHz. Only Vzz is given as a value, and it shows only that the gradient is near zero, since in a metal so small a one may be mostly the k-mesh's noise.", "The remaining notes are on the crystal's structure and ground state.", "Spin–orbit coupling takes the ground state's density of states at the Fermi level from 0.14 to 0.38 per eV per atom."]}, "run_times": {"this_property": ["r²SCAN single point with electric field gradients, 2 runs (6 atoms, spin-polarised): 46 s (1,352 k-points) and 75 s (3,179 k-points) on 16 vCPUs (AMD EPYC)."]}}